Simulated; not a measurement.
{"property": "capture of carriers at a defect's level", "host": "zircon, ZrSiO₄", "formula": "ZrSiO4", "space_group": "I4_1/amd", "defect": "P on a site of Si", "symbol": "P_Si", "level": "(0/-1)", "method": "Every value is calculated by DFT, and not measured, in our plane-wave PAW DFT code. Each is under its method's name: the screened hybrid HSE06; DD-r²SCAN, which is r²SCAN with a share of 1/ε∞ = 0.257 of unscreened exact exchange; the middle-range hybrid HISS; or plain r²SCAN, whose gap is too narrow. The cell has 180 sites, on r²SCAN's lattice, with one mean-value k-point and smooth cutoffs centred on 510 eV (HSE06 and HISS) and 540 eV (DD-r²SCAN and r²SCAN). Each charge's start came from a search of many sites, shapes and spins in r²SCAN and HSE06, on an earlier build. HSE06 relaxed those starts. To find two states that a downhill path joins, one charge's structure is then given the other charge and relaxed. Each method relaxed both states at those spins, and followed each along the line through the minima, with closed shells kept unpolarised. Lower electronic states were searched for at both minima's structures, and not at the other points. The points take a looser SCF tolerance than the default, which moved a test's energy by under 0.2 meV. Where the carrier leaves its orbital on the defect, the difference of the two curves is extended as a straight line. Levels have Kumagai and Oba's correction (Phys. Rev. B 89, 195205), and count from that method's own band edges. The ions beyond the cell are added, as a second vibration that a point charge displaces, to the relaxation energies, Huang–Rhys factors, light, barriers and cross-sections. Cross-sections follow Alkauskas, Yan and Van de Walle (Phys. Rev. B 90, 075202), on each method's anharmonic curves. All take HSE06's electron–phonon coupling with the bands within 26 meV of the edge, uncorrected for the cell's charge, and a point charge's Sommerfeld factor at HSE06's harmonic mean mass. That analysis is by our own code. There is no spin–orbit coupling, dispersion term, vibrational entropy or narrowing of the gap by vibrations.", "lab_check": {"result": "This kind missed most of the marks that were set before it was compared with measurements. Only its levels passed. The figures are HSE06's, mostly for Si, Ge and GaN, and no gate oxide or silicon nitride was checked.", "levels": "Passed in HSE06 and DD-r²SCAN, and missed in the other two. 55 of 57 were found, and missed by 0.13 eV on average (10% of the gap), and by up to 0.67. DD-r²SCAN's missed by 0.13, HISS's by 0.18 and r²SCAN's by 0.28. Differences within a host missed by 0.14 eV, which is 90% of their mean size, though those over 0.2 eV had the right sign in 93% of pairs. The only three in oxides (Ga₂O₃ and ZnO) were all about 0.4 eV too shallow (34 to 71% of their depth). HSE06's gaps of GaN and AlN are 8% too narrow, and the other hybrids' 5 to 16% too wide. Oxides' gaps may be further off.", "relaxation_energies": "Missed. 20 were too large by 0.17 eV on average (53% of the measured mean), as an offset and not a factor, and the other hybrids' were larger still. In GaN about 0.07 eV of that comes from how the measured ones are defined. Changes within a host were good to 28%, and those over 0.1 eV had the right sign in 96% of pairs. Ten phonon energies were 37% too low, largely as they leave out the ions beyond the cell.", "light": "Missed. All 16 energies were too low, by 0.45 eV on average (17%; DD-r²SCAN's missed by 12% and HISS's by 11%) and by up to 1.3 in ZnO, though changes over 0.2 eV within a host all had the right sign. Ten widths in GaN were within 11% on average, but their order was unreliable.", "cross_sections": "Missed badly. 30 of 44 got a value. The 16 that release under three times their relaxation energy were off by a median factor of 10, and by up to 10⁵. The other 14 were off by a median factor of about 6,000, and by up to 10¹⁰ or more, nearly all too low, as were all 7 at attractive centres.", "barriers": "Missed. The cross-sections' own had a value for only 11, which missed by 0.02 eV on average, or as much as their size. Of the 16 classical barriers on the curves, 8 were under 0.1 eV, and the rest were 0.12 to 2.3 eV. So a high barrier or a small cross-section here doesn't show that the real capture is slow."}, "known_error": "A random sample, of 69 levels of 25 defects, was repeated in HSE06 in a cell about twice as large, at one k-point. In gaps over 2 eV the levels moved by 0.3% of the gap on average, the relaxation energies by 1.5% of their mean and the barriers by 5% of theirs. In narrower gaps those were 1.3%, 7% and 27%, the last mostly in a few cases. Cross-sections typically moved under twofold, but at worst by over 10⁵ (in Ge). By the later, fuller set of those repeats, about one in nine distances between the minima, and one in seven Huang–Rhys factors, moved by 10% or more. Searching 26 crossings in all coordinates changed their barriers by about 20% of their mean, and lowered 5 by over 0.1 eV. In a small cell, VASP's HSE06 repeated 172 sums of the two relaxation energies to 0.3% of their mean in the wider gaps, and to 0.5% in the narrower. In one more it ended in another electronic state, and was 55% higher. A barrier that rests on an extended curve is rough. Searching 61 defects again, with three times the random moves, found a lower state at 7 of their 183 stable charges (4%).", "definitions": "Q is the mass-weighted distance along the straight line from the higher charge's minimum (x = 0) to the lower's (x = 1). A charge's relaxation energy is its energy at the other's structure above its own minimum. Its phonon energy is from the cell's curvature along Q about that minimum, and its Huang–Rhys factor counts the phonons in its relaxation. A barrier on the curves is the least classical energy at which the two states meet, with the carrier at its band's edge. Tunnelling or a crossing off the line can make a real activation energy far lower, and a repulsive centre's field adds to it. Marcus's is (released − λ)²/4λ, for the mean relaxation energy λ, where the two are within twofold. A capture is inverted if it releases more than the final charge's relaxation energy. Light's energies are vertical ones, between the level and that band's edge. They're given where they lie in the gap and both charges keep the carrier on the defect, and don't show that it glows. A width is at half height, for a Gaussian. It takes one vibration along the line for all those in the cell, and so is narrower than they would give wherever soft and stiff ones both take part. A cross-section is for direct capture by many phonons alone, into one final structure, and is the coefficient over √(3kT/m), with the density-of-states mass. It leaves out capture through excited or hydrogen-like states, other vibrations, Auger capture and light, so a real one can be far larger. The carrier is taken to be in its band, though many oxides trap holes by themselves. A host's atom between the sites, with an empty site beside it, has sometimes just swung aside by about 1 Å, with its bonds whole. A small v is a vacancy.", "notes_with_values_in_HSE06_unless_they_name_another_method": ["Some of these results are doubtful; see the notes after them."], "band_gap_eV": {"HSE06": 6.46, "DD-r²SCAN": 7.68, "HISS": 7.42, "r²SCAN": 5.24}, "level_above_valence_band_eV": {"HSE06": 4.58, "DD-r²SCAN": 5.42, "HISS": 5.34, "r²SCAN": 3.9}, "distance_between_the_minima_u½Å": {"HSE06": 7.24, "DD-r²SCAN": 7.26, "HISS": 7.28, "r²SCAN": 7.13}, "longest_move_of_an_atom_Å": {"HSE06": 0.99, "DD-r²SCAN": 0.99, "HISS": 0.99, "r²SCAN": 0.99}, "part_of_each_relaxation_energy_from_ions_beyond_the_cell_eV": 0.29, "states": [{"charge": 0, "net_spin_μB": 1, "structure_in_HSE06": "One P lies on a 4-fold site of Si, with 4 O at 1.59 to 1.68 Å.", "relaxation_energy_eV": {"HSE06": 2.83, "DD-r²SCAN": 2.99, "HISS": 3.09, "r²SCAN": 2.76}, "phonon_energy_meV": {"HSE06": 73, "DD-r²SCAN": 74, "HISS": 75, "r²SCAN": 71}, "Huang_Rhys_factor": {"HSE06": 38.0, "DD-r²SCAN": 39.0, "HISS": 40.0, "r²SCAN": 38.0}}, {"charge": -1, "net_spin_μB": 0, "structure_in_HSE06": "One P lies between the sites, with 3 O at 1.56 to 1.58 Å and 1 Si at 2.31 Å. A 4-fold site of Si is empty, 1.12 Å from the P.", "relaxation_energy_eV": {"HSE06": 2.14, "DD-r²SCAN": 2.29, "HISS": 2.43, "r²SCAN": 1.76}, "phonon_energy_meV": {"HSE06": 54, "DD-r²SCAN": 54, "HISS": 55, "r²SCAN": 53}, "Huang_Rhys_factor": {"HSE06": 38.0, "DD-r²SCAN": 40.0, "HISS": 42.0, "r²SCAN": 31.0}}], "electron_capture": {"reaction": "P_Si(0) + e⁻ → P_Si(-1)", "centre": "neutral", "energy_released_eV": {"HSE06": 1.88, "DD-r²SCAN": 2.26, "HISS": 2.07, "r²SCAN": 1.34}, "barrier_on_the_curves_eV": {"HSE06": 0.06, "DD-r²SCAN": 0.0}, "Marcus's_barrier_eV": {"HSE06": 0.04, "DD-r²SCAN": 0.01, "HISS": 0.04, "r²SCAN": 0.09}, "absorbed_light_that_frees_the_carrier_eV": {"HSE06": 4.71, "DD-r²SCAN": 5.25, "HISS": 5.16, "r²SCAN": 4.09}, "doubts_on_the_cross_section": "A value over 9.9e-15 cm² passes what s-wave scattering allows at 300 K, so it only shows that the capture is very fast.", "direct_multiphonon_cross_section_at_300_K_cm²": {"HSE06": 1.5e-13, "DD-r²SCAN": 9.1e-13, "HISS": 2.1e-14, "r²SCAN": 4.6e-15}, "its_range_among_the_hybrids_in_decades": 1.6, "in_HSE06": {"coupling_eV_per_u½Å": 0.058, "coupling_taken_at": "P_Si(-1)", "Sommerfeld_factor_at_300_K": 1.0, "coefficient_at_300_K_cm³_per_s": 8.5e-07, "cross_section_cm²": {"150 K": 1.9e-13, "450 K": 1.5e-13}, "its_activation_energy_near_300_K_eV": 0.0}}, "hole_capture": {"reaction": "P_Si(-1) + h⁺ → P_Si(0)", "centre": "attractive", "energy_released_eV": {"HSE06": 4.58, "DD-r²SCAN": 5.42, "HISS": 5.34, "r²SCAN": 3.9}, "Marcus's_barrier_eV": {"HSE06": 0.44, "DD-r²SCAN": 0.73, "HISS": 0.6, "r²SCAN": 0.3}, "emitted_light_eV": {"HSE06": 1.75, "DD-r²SCAN": 2.43, "HISS": 2.25, "r²SCAN": 1.14}, "its_width_at_0_K_eV": {"HSE06": 0.55, "DD-r²SCAN": 0.57, "HISS": 0.58, "r²SCAN": 0.53}, "doubts_on_the_cross_section": "The coupling along the line is very weak, as it is where symmetry forbids it, so other vibrations, or a band just past the edge, may carry the capture. In HSE06, HISS and r²SCAN the curves cross close to the minimum at which the coupling was taken, where a coupling that is linear in the move vanishes, so the cross-section may be off tenfold or more, mostly by being too small. An attractive centre often captures much faster through its hydrogen-like states.", "direct_multiphonon_cross_section_at_300_K_cm²": {"HSE06": 2.4e-23, "DD-r²SCAN": "under 1e-24", "HISS": "under 1e-24", "r²SCAN": 5.3e-20}, "in_HSE06": {"coupling_eV_per_u½Å": 0.0033, "coupling_taken_at": "P_Si(-1)", "Sommerfeld_factor_at_300_K": 20.0, "coefficient_at_300_K_cm³_per_s": 1.4e-16, "cross_section_cm²": {"150 K": 1.7e-23, "450 K": 7.1e-23}, "its_activation_energy_near_300_K_eV": 0.05}}, "agreement_between_methods": {"the_level_lies": {"in the gap's upper half": "HSE06, DD-r²SCAN, HISS and r²SCAN"}, "the_lower_barrier_on_the_curves_is": {"the electron's": "HSE06, DD-r²SCAN, HISS and r²SCAN"}, "the_electron's_capture_is": {"not inverted": "HSE06, DD-r²SCAN, HISS and r²SCAN"}, "the_hole's_capture_is": {"inverted": "HSE06, DD-r²SCAN, HISS and r²SCAN"}, "range_of_λ_among_the_hybrids_as_percent_of_its_mean": 11}, "atoms_in_HSE06": {"orbital_that_takes_the_carrier": "By Löwdin's projections at x = 0.44 and one k-point, which can make like atoms differ, it has 41% on P1 (mostly p), 8% on O3 (mostly p), 8% on O4 (mostly p) and 7% on Si1 (mostly p), and 2% on the half of the atoms that is furthest from the defect.", "bonds_and_near_distances_that_change_most_Å_from_0_to_-1": ["O2–P1 1.594 → 2.896", "Si1–P1 3.482 → 2.313", "Zr5–O2 2.245 → 1.920", "O2–Zr2 2.315 → 2.004", "Zr1–O4 2.182 → 2.356", "O5–Zr7 2.276 → 2.108"], "columns": "atom | place at x = 0, in Å from the defect's middle | move to x = 1, in Å | moments at x = 0 and 1, in μB | Bader charges likewise", "nearest_atoms": ["P1 | 0.00 0.00 0.00 | -0.14 0.86 0.48 | 0.42 0.00 | 3.08 2.38", "O1 | -1.24 -0.09 0.99 | -0.08 0.07 0.09 | 0.03 0.00 | -1.51 -1.50", "O3 | -0.44 1.08 -1.21 | 0.29 -0.02 0.14 | 0.16 0.00 | -1.42 -1.51", "O4 | 1.08 -0.44 1.21 | -0.04 0.43 -0.12 | 0.16 0.00 | -1.42 -1.50", "Zr1 | -0.12 -0.18 3.01 | -0.03 0.00 0.10 | 0.02 0.00 | 2.81 2.79", "Zr2 | -0.17 -0.12 -3.01 | 0.03 -0.16 0.12 | 0.02 0.00 | 2.81 2.80", "O5 | -0.12 1.93 2.57 | -0.03 0.01 0.21 | 0.00 0.00 | -1.53 -1.49", "O6 | 1.05 3.13 0.39 | 0.05 0.17 -0.01 | 0.01 0.00 | -1.53 -1.51", "O7 | -1.37 3.17 0.42 | -0.02 0.13 -0.04 | 0.00 0.00 | -1.53 -1.51", "Si1 | -0.15 3.14 1.49 | 0.00 -0.18 -0.05 | 0.01 0.00 | 3.30 3.25", "Zr3 | -0.17 3.18 -1.52 | 0.02 0.06 -0.03 | 0.03 0.00 | 2.80 2.79", "Zr4 | 3.17 -0.17 1.52 | 0.00 0.03 -0.03 | 0.03 0.00 | 2.80 2.81", "Zr5 | -0.14 -3.44 -1.47 | -0.01 0.09 -0.07 | 0.01 0.00 | 2.81 2.75", "Zr6 | -3.44 -0.14 1.47 | -0.01 0.00 0.02 | 0.01 0.00 | 2.81 2.81", "Zr7 | -0.14 3.16 4.49 | 0.00 0.01 0.01 | 0.00 0.00 | 2.81 2.80"]}, "curves_in_HSE06": {"columns": "x | Q in u½Å | the cell's energy in eV above its own minimum, of P_Si(0) | of P_Si(-1). Brackets mark a point that the curve leaves out, as one charge's electrons are changing their state there or before it, and a dash one that wasn't obtained.", "points": ["-0.23 | -1.66 | 2.665 | 4.608", "-0.18 | -1.32 | 1.450 | 3.381", "-0.13 | -0.94 | 0.625 | 2.540", "-0.09 | -0.68 | 0.298 | 2.198", "0.00 | 0.00 | 0.000 | 1.850", "0.11 | 0.80 | 0.230 | 1.990", "0.22 | 1.61 | 0.668 | 2.285", "0.33 | 2.41 | 1.072 | 2.453", "0.44 | 3.22 | 1.356 | 2.336", "0.56 | 4.02 | 1.526 | 1.922", "0.67 | 4.83 | 1.636 | 1.320", "0.78 | 5.63 | 1.769 | 0.690", "0.89 | 6.44 | 2.030 | 0.197", "1.00 | 7.24 | 2.532 | 0.000", "1.10 | 7.94 | 3.255 | 0.184", "1.17 | 8.49 | 4.061 | 0.624", "1.25 | 9.06 | 5.192 | 1.426", "1.33 | 9.63 | 6.667 | 2.633"]}, "host_crystal": {"primitive_cell_Å": ["3.3114 3.3114 2.9940", "-3.3114 -3.3114 2.9940", "3.3114 -3.3114 -2.9940"], "supercell_matrix": [[-3, -2, -2], [2, 0, -1], [0, -1, 2]], "nearest_image_Å": 13.8, "means_over_directions_in_r²SCAN": {"optical_permittivity": 3.89, "static_permittivity": 12.4, "mean_longitudinal_optical_phonon_meV": 97}, "masses_of_one_band_and_valley_in_HSE06": {"electron": {"density_of_states": 4.3, "harmonic_mean": 3.1}, "hole": {"density_of_states": 3.8, "harmonic_mean": 2.2}}}, "notes_on_the_results": {"notes_with_values_in_HSE06_unless_they_name_another_method": ["This P_Si(0) lies 0.69 eV above the lowest that was found at that charge, and so is metastable. The level between the two charges' lowest states is at 5.27 eV from the valence band's edge.", "P_Si(0) is never the lowest charge (a negative U), by at least 0.35 eV: +1 and -1 are equal at 5.62 eV from the valence band's edge.", "In P_Si(-1), P has left its site.", "At the other charge's structure P_Si(-1) has a lower electronic state than the one whose values are given: by 0.11 eV in DD-r²SCAN (net spin 0 μB), 0.15 eV in HISS (net spin 0 μB) and 0.07 eV in r²SCAN (net spin 0 μB).", "In HSE06, DD-r²SCAN, HISS and r²SCAN a curve has a hump between the minima, so the straight line is a poor path, and its barriers, phonon energies and cross-sections may be far off."]}, "run_times": ["HSE06 relaxation and search for lower electronic states in our DFT code, 4 runs (180 atoms): 26 to 126 s each on one H100.", "HSE06 in our DFT code: both charges' relaxations, the points of both curves, and the searches for lower electronic states (180 atoms): 294 s on one H100.", "HSE06 relaxation of the perfect supercell, and band edges in the primitive cell, in our DFT code (180 atoms): 14 s on one H100.", "HSE06 electron–phonon couplings with the band edges in our DFT code (180 atoms): 214 s on one H100.", "DD-r²SCAN in our DFT code: both charges' relaxations, the points of both curves, and the searches for lower electronic states (180 atoms): 396 s on one H100.", "DD-r²SCAN relaxation of the perfect supercell, and band edges in the primitive cell, in our DFT code (180 atoms): 16 s on one H100.", "HISS in our DFT code: both charges' relaxations, the points of both curves, and the searches for lower electronic states (180 atoms): 342 s on one H100.", "HISS relaxation of the perfect supercell, and band edges in the primitive cell, in our DFT code (180 atoms): 27 s on one H100.", "r²SCAN in our DFT code: both charges' relaxations, the points of both curves, and the searches for lower electronic states (180 atoms): 1,874 s on 32 vCPUs (AMD EPYC 9755).", "r²SCAN relaxation of the perfect supercell, and band edges in the primitive cell, in our DFT code (180 atoms): 18 s on 32 vCPUs (AMD EPYC)."]}